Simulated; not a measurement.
{"formula": "Na2MnP2O7", "space_group": "P-1", "property": "orbital make-up of the electronic states", "method": {"name": "r²SCAN+U (U = 1.7 eV on Mn), with Löwdin's projections of the states", "program": "our DFT code", "known_error": "In our tests on eleven compounds of Cr to Ni, VASP's U, which acts on other orbitals than our DFT code's, gave the d states 1 to 9 points more of the valence edge, in one made the lowest empty state another band's, and moved the d states' centre up by up to 0.4 eV and the anion's p down by up to 0.6 in the five where those were compared, while another choice of orbitals often changes a share by 10 to 60% of itself."}, "notes": ["Our DFT code projects the states on free atoms' orbitals, made orthogonal by Löwdin's method, and our own script averages over energy, so counts and shares are approximate.", "A shell's centre is the mean energy of the middle 80% of its filled states, over all its element's atoms, and its marks are the means around their 10% and 90% points. Its count includes its share of the bonds, so a formally empty shell has one too.", "Energies are from the valence-band top, and states are counted down to −12 eV. A shell may have gaps between its marks, so its centre is a mean and needn't be a level. Weight in a distant band can pull a mark far out, and the centre too.", "The U lowers the filled states of the shell that it acts on and raises the empty ones, so these figures depend on its size.", "The shares of the highest filled and the lowest empty state are means over any states that are degenerate with them. Those within 0.3 eV can differ, since a flatter band nearby can outweigh that state.", "The remaining notes are on the crystal's structure and ground state.", "In our tests on oxides of divalent Mn or Ni, the gap in r²SCAN with a U was mostly too narrow, by up to 1.8 eV.", "r²SCAN+U can choose the wrong magnetic order, or give one to a crystal that really has none."], "caution": "Some of these results are doubtful; see the notes after them.", "values": {"filled_shells": {"Mn 3d": {"electrons_per_atom": 5.2, "centre_eV": -1.88, "lower_mark_eV": -4.8, "upper_mark_eV": -0.2}, "P 3p": {"electrons_per_atom": 1.1, "centre_eV": -6.26, "lower_mark_eV": -10.1, "upper_mark_eV": -3.3}, "O 2p": {"electrons_per_atom": 5.1, "centre_eV": -3.92, "lower_mark_eV": -7.4, "upper_mark_eV": -1.6}}, "shares_within_0.3_eV_of_the_valence_band_top_percent": {"Mn 3d": 60, "O 2p": 35, "P 3p": 1, "the rest": 5}, "shares_within_0.3_eV_of_the_conduction_band_bottom_percent": {"O 2p": 3, "Mn 3d": 1, "the rest": 96}, "shares_of_the_highest_filled_state_percent": {"Mn 3d": 57, "O 2p": 38, "P 3p": 1, "the rest": 4}, "shares_of_the_lowest_empty_state_percent": {"O 2p": 1, "the rest": 99}}, "structure": {"cell": {"a": 5.319, "b": 6.569, "c": 9.407, "alpha": 109.88, "beta": 95.32, "gamma": 106.5}, "sites": [["Na", "2i", 0.1275, 0.2827, 0.0367], ["Na", "2i", 0.349, 0.645, 0.7316], ["Mn", "2i", 0.0865, 0.0975, 0.3611], ["P", "2i", 0.2552, 0.6627, 0.3899], ["P", "2i", 0.4288, 0.8267, 0.1318], ["O", "2i", 0.0616, 0.7998, 0.4187], ["O", "2i", 0.1005, 0.406, 0.3303], ["O", "2i", 0.2644, 0.9878, 0.164], ["O", "2i", 0.2718, 0.0458, 0.8261], ["O", "2i", 0.3254, 0.6412, 0.9713], ["O", "2i", 0.3773, 0.6822, 0.2434], ["O", "2i", 0.4852, 0.744, 0.524]], "relaxed_in": "r²SCAN+U (U = 1.7 eV on Mn)", "starting_structure": "a calculated one from the Materials Project"}, "ground_state": {"method": "r²SCAN+U", "program": "our DFT code", "energy_above_hull_meV_per_atom": 3, "magnetic_order": "antiferromagnetic"}, "notes_on_the_results": {"notes": ["What a shell has below the lowest energy that is counted, as in the 2s bands of N, O and F, is left out, so its count can be short. That limit may run through a band here, so the marks and centres of P 3p may depend on it.", "The rest of the states lies in shells that aren't named, such as most elements' outer s, or in no orbital, as between the atoms. At the conduction-band bottom it is so large that the named shells are a poor description. Most metals' empty p shells aren't projected on, so their neighbours' counts and shares take in part of that weight."]}, "run_times": {"this_property": ["Our DFT code, r²SCAN+U single point with density of states (48 atoms, 36 k-points, 392-point k-mesh for the density of states, spin-polarised): 7.0 min on 16 vCPUs (AMD EPYC)."]}}